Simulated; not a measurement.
{"formula": "HfTi2Ni2Pd2As4", "space_group": "Pm", "property": "plasma frequency and Fermi velocity", "method": {"name": "r²SCAN", "program": "The DFT code and BoltzTraP2 26.3.1", "known_error": "In our tests on 28 metals, its plasma frequencies missed the measured ones by 13% in the median and were mostly too high, most of all in the magnets Fe and FeSn, at 1.7 and 2.6 times the measured."}, "notes": ["BoltzTraP2 interpolated the bands from 846 irreducible k-points. The sums over the Fermi surface are at 300 K, without spin–orbit coupling. The plasma frequency is Drude's, unscreened. All electrons are taken to have one mean free path λ, which isn't calculated. Correlations that make electrons heavier are left out."], "caution": "Some of these results are doubtful; see the notes after them.", "values": {"plasma_frequency_eV": 0.9, "rms_fermi_velocity_1e5_m_per_s": 1.98, "resistivity_times_mean_free_path_1e-16_ohm_m2": 132, "lowest_plasma_frequency_eV": 0.59, "highest_plasma_frequency_eV": 1.13, "resistivity_times_mean_free_path_along_best_axis_1e-16_ohm_m2": 87.5, "resistivity_times_mean_free_path_along_worst_axis_1e-16_ohm_m2": 278}, "structure": {"cell": {"a": 6.31, "b": 3.771, "c": 7.43, "beta": 91.35}, "sites": [["Hf", "1a", 0, 0, 0], ["Ti", "1b", 0.0749, 0.5, 0.3788], ["Ti", "1b", 0.568, 0.5, 0.492], ["Ni", "1a", 0.3913, 0, 0.2496], ["Ni", "1a", 0.9069, 0, 0.6288], ["Pd", "1b", 0.1763, 0.5, 0.7521], ["Pd", "1b", 0.6879, 0.5, 0.1136], ["As", "1a", 0.2968, 0, 0.5546], ["As", "1a", 0.7856, 0, 0.3289], ["As", "1b", 0.2923, 0.5, 0.0817], ["As", "1b", 0.764, 0.5, 0.7862]], "relaxed_in": "r²SCAN", "starting_structure": "a calculated one from the Open Quantum Materials Database"}, "ground_state": {"method": "r²SCAN", "program": "dft", "energy_above_hull_meV_per_atom": 13, "magnetic_order": "none"}, "notes_on_the_results": {"notes": ["The plasma frequency is 1.13 eV along b, 0.89 at 5° from the normal to the bc plane and 0.59 at 5° from c, with a root mean square of 0.90. On their own k-mesh, these sums have 0.13 states per eV and atom at the Fermi level.", "The resistivity times λ is 87.5 × 10⁻¹⁶ Ω m² along b, 129 at 5° from the normal to the bc plane and 278 at 5° from c, with a harmonic mean of 132.", "In this method it has few carriers, whose number rests on a slight overlap of the bands, so these figures are only rough."]}, "run_times": {"this_property": ["r²SCAN single point with band energies, 5 runs (11 atoms, 270 k-points): from 19 s (bands at 124 k-points) to 55 s (bands at 846 k-points) on 16 vCPUs (AMD EPYC), summing to 3.0 min.", "BoltzTraP2, band interpolation and Boltzmann transport, 3 runs (11 atoms, 4 bands): from 3 s (124 irreducible k-points) to 4 s (846 irreducible k-points) on 4 vCPUs (AMD EPYC), summing to 11 s.", "Together these used 49 vCPU-minutes."]}}